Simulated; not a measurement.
{"step": "TaCp(CO)4* → Ta(CO)4* + (Cp)*", "abbreviations": {"Cp": "cyclopentadienyl, C5H5"}, "face": "ε-TaN(10-11)", "about": "Part of a network of reactions for the thermal atomic layer deposition of TaN on itself. The slab was cut from the crystal at rev-vdW-DF2's lattice (a = 5.210, c = 2.913 Å), and is 9.2 Å thick, with its lowest 58% of atoms held and N outermost. In rev-vdW-DF2 it had the lowest surface energy of 12 endings with the film's own formula, of 4 low-index faces that aren't polar, each in its smallest cell. In rev-vdW-DF2's tests of this slab with Cl, CO and an adatom, a finer k-mesh than the energies' moved an energy of adsorption by up to 0.02 eV (0.7%), a wider cell (where the site was the same) by 0.006 eV (0.3%), and more held layers by 0.03 eV (1.1%), where the percentages are of those energies' mean size. Vibrations are taken on a rigid slab, so by the reduced mass the stretch of a bond to one of its N, other than H's, can be a quarter or more too low. The film is taken to be this form of the crystal, though it may grow in another, or be amorphous.", "method": "Plane-wave PAW DFT in our DFT code. rev-vdW-DF2 made the structures and vibrations, from starts that learned potentials proposed, and r²SCAN+rVV10, optB88-vdW and RPBE are single points on those structures. optB88-vdW is close kin to rev-vdW-DF2, so their agreement shows little, and RPBE has no dispersion, so it binds large fragments too weakly. A star marks what is adsorbed. Each fragment is alone in its cell on a clean face, where a film that grows is crowded and rough. Energies are electronic, with no zero-point energy unless they say so. The slab is Ta84N84, with its lowest 98 atoms held, in a cell of 1.96 nm² by 27.5 Å, with a dipole correction. Its k-mesh is 2×2 shifted for structures and 2×2 shifted for energies, which are extrapolated from a Gaussian smearing of 0.2 eV. Each energy had a search for lower electronic states. rev-vdW-DF2's also tested for a magnet, and the other methods have spin only where it found one. Wavenumbers are with the slab held still, so by the reduced mass the stretch of a bond to one of its atoms is too low, by up to about half where that atom is much the lighter. Reactants and products are each at their lowest found, and apart, from runs that aren't among those timed here. For a metal complex that any cycle doses, a whole silane, H2, O2, O3 and N2O, that is only among the forms in which it lands from the gas. Free molecules and solids were relaxed in rev-vdW-DF2 too, in cells and meshes of their own, and each method has one cutoff for them and the slab. Atoms count as bonded within 1.22 times the sum of their covalent radii plus 0.1 Å, and hollows of different stacking aren't told apart.", "search": "The learned potential PET-MAD began 32 scans, and refined the lowest, which it also tried at 24 other places. Another learned potential climbed from 32 copies of the lowest tops. DFT tried 1 of the lowest paths, and a lower one may exist. Moves between sites and conformers are taken to be faster than the step. One calculator jumped between all these structures, which is the likely cause of any warning on its trajectory's energy.", "known_errors": ["Against 15 barriers of small molecules on Ru, Rh, Ir and NiAl, derived from measurements (three are those of functionals that match molecular beams, one of them RPBE), the mean absolute error was 0.41 eV (46% of the mean size) in rev-vdW-DF2, 0.50 (55%) in r²SCAN+rVV10, 0.35 (39%) in optB88-vdW and 0.16 (18%) in RPBE. On average rev-vdW-DF2 put the 7 from the gas 0.56 eV (77%) too low, the 5 splittings on the surface 0.29 eV (31%) too low and the 3 recombinations 0.28 eV (22%) too high. In rev-vdW-DF2, 29 differences between them of over 0.2 eV (0.87 on average) were 58% off, and 86% had the right sign. So rev-vdW-DF2 missed our pass mark (0.2 eV and 25%, with differences under 50% off and 85% right in sign). RPBE met it. Trends between faces are barely tested. No measured case had a halogen, a precursor or a large ligand, or was on Mo or a silicide.", "In all 26 whole reactions that were checked against tabulated enthalpies (of metal halides, carbonyls and RuO₄), all four methods put the way from the gaseous precursor to the film too far uphill, by a mean 1.6 to 1.9 eV a molecule (47% to 57% of the mean size). Their spread doesn't show this error, and how it's shared among the steps is unknown.", "A random 162 steps were searched again on PET-MAD alone, about three times as hard and from another seed. In rev-vdW-DF2 its top was over 0.1 eV lower (about 14% of a typical barrier) in 24, and that much higher in 11. Only 10 of the lower ones were converged saddles that lead to the products, and those were at most 0.5 eV lower.", "As a test of the program alone, VASP made r²SCAN+rVV10 single points on the same structures for 1099 steps of smaller fragments without spin. Its barriers differed from our DFT code's by a mean 0.004 eV (0.6% of their mean size), and by at most 0.03."], "outcome": "The top is a saddle that was converged on DFT's forces, with a negative curvature along its mode. DFT relaxations from its two sides gave the structures before and after it. Those could stop at 0.05 eV/Å, so either may be a shelf and no true minimum.", "top_above_the_reactants_eV": {"rev-vdW-DF2": 0.31, "r²SCAN+rVV10": 0.34, "optB88-vdW": 0.33, "RPBE": 0.39, "range": "0.08 eV, 23% of their mean size (0.03 eV without RPBE)"}, "top_above_the_free_molecule_eV": {"rev-vdW-DF2": -3.45, "r²SCAN+rVV10": -4.05, "optB88-vdW": -3.58, "RPBE": -0.79, "range": "3.26 eV, 110% of their mean size (0.60 eV without RPBE)", "signs": "agree"}, "reaction_energy_eV": {"rev-vdW-DF2": -2.02, "r²SCAN+rVV10": -2.11, "optB88-vdW": -1.85, "RPBE": -1.65, "range": "0.46 eV, 24% of their mean size (0.26 eV without RPBE)", "signs": "agree"}, "rates": {"about": "By transition-state theory, at kT/h over the highest in free energy of the top and the two sides, with no tunnelling, diffusion or count of equivalent paths. Where two fragments meet, a constant is per site, and is to be multiplied by both coverages. The adsorbate's atoms vibrate harmonically on a rigid slab, with imaginary modes and those under 50 cm⁻¹ raised to that, which understates the entropy of what is loosely bound.", "°C": [200, 300, 400], "forward": {"rev-vdW-DF2_zero_point_change_to_the_top_eV": 0.0, "rev-vdW-DF2_prefactor_over_the_top_at_300_°C_per_s": "1.2e+13", "log10_rate_constant_per_s": {"rev-vdW-DF2": [9.7, 10.3, 10.8], "r²SCAN+rVV10": [9.4, 10.1, 10.5], "optB88-vdW": [9.6, 10.2, 10.7], "RPBE": [8.9, 9.7, 10.2], "range": [0.8, 0.6, 0.6], "range_without_RPBE": [0.3, 0.2, 0.3]}}, "backward": {"rev-vdW-DF2_zero_point_change_to_the_top_eV": 0.02, "rev-vdW-DF2_prefactor_over_the_top_at_300_°C_per_s": "1.2e+13", "log10_rate_constant_per_s": {"rev-vdW-DF2": [-12.0, -7.6, -4.5], "r²SCAN+rVV10": [-13.3, -8.7, -5.5], "optB88-vdW": [-10.4, -6.3, -3.4], "RPBE": [-8.9, -5.0, -2.3], "range": [4.4, 3.7, 3.2], "range_without_RPBE": [2.9, 2.4, 2.1]}}, "from_the_gas": {"about": "Of an ideal gas that is trapped at every collision, and then either leaves or takes this step, on 15 sites a nm².", "collisions_per_site_and_s_at_10_Pa": [4300.0, 3900.0, 3600.0], "log10_chance_per_collision": {"rev-vdW-DF2": [0.0, 0.0, 0.0], "r²SCAN+rVV10": [0.0, 0.0, 0.0], "optB88-vdW": [0.0, 0.0, 0.0], "RPBE": [0.0, -0.2, -0.8], "range": [0.0, 0.2, 0.8], "range_without_RPBE": [0.0, 0.0, 0.0]}}}, "in_rev-vdW-DF2": {"apart": {"TaCp(CO)4*": "Ta to 1 N and 2 Ta; C to 2 Ta; C to 1 Ta; C to 3 Ta; O to 2 Ta; O to 1 Ta", "Ta(CO)4*": "Ta to 2 N and 4 Ta; C to 2 Ta (×2); O to 1 Ta; O to 2 Ta", "(Cp)*": "C to 1 Ta (×2); C to 2 Ta; C to 3 Ta"}, "along_the_path": {"before": {"eV_against_the_top_on_the_structures_mesh": -0.47, "parting_Ta1–C8_Å": 2.36, "bonded": "Ta to 1 N and 2 Ta; C to 2 Ta (×2); H to 1 Ta; C to 1 Ta; C to 3 Ta; O to 2 Ta; O to 1 Ta"}, "top": {"eV_against_the_top_on_the_structures_mesh": 0.0, "parting_Ta1–C8_Å": 2.78, "bonded": "Ta to 1 N and 2 Ta; C to 1 Ta (×2); C to 2 Ta (×2); H to 1 Ta; O to 2 Ta; O to 1 Ta"}, "after": {"eV_against_the_top_on_the_structures_mesh": -2.17, "parting_Ta1–C8_Å": 4.01, "bonded": "Ta to 2 N and 4 Ta; C to 1 Ta (×4); C to 2 Ta (×3); O to 1 Ta; O to 2 Ta"}}, "at_the_top": {"bonds_to_the_slab_Å": {"Ta1–N(s)": [2.18], "Ta1–Ta(s)": [3.11, 3.56], "C2–Ta(s)": [2.51], "C4–Ta(s)": [2.38, 2.57], "H5–Ta(s)": [2.23], "C6–Ta(s)": [2.51], "C14–Ta(s)": [2.17, 2.21], "O15–Ta(s)": [2.09, 2.4], "O19–Ta(s)": [2.06]}, "own_bonds_Å": {"C2–C4": 1.46, "C4–C6": 1.44, "Ta1–C8": 2.78, "C6–C8": 1.42, "C2–C10": 1.43, "C8–C10": 1.41, "Ta1–C12": 2.1, "C12–O13": 1.16, "Ta1–C14": 2.18, "C14–O15": 1.39, "Ta1–C16": 2.11, "C16–O17": 1.16, "Ta1–C18": 1.91, "C18–O19": 1.26}, "bader_charge_e": -1.99, "bader_charges_e": {"Ta1": 1.82, "C2": -0.26, "C4": -0.31, "C6": -0.13, "C8": -0.16, "C10": -0.09, "C12": 0.78, "O13": -1.11, "C14": -0.47, "O15": -1.1, "C16": 0.74, "O17": -1.11, "C18": 0.27, "O19": -1.21}, "work_function_eV": {"clean": 4.27, "with_it": 4.55}, "d_band_centre_of_the_bonded_atoms_when_clean_eV": 0.89, "largest_move_of_a_slab_atom_Å": 0.29, "wavenumbers_cm-1": "70i 35 49 58 67 74 86 110 124 136 149 186 192 225 246 262 325 367 379 387 398 416 447 462 473 476 519 531 567 605 633 741 757 779 815 828 870 880 906 995 1001 1034 1048 1083 1190 1285 1334 1378 1393 1426 1919 1963 2853 3033 3089 3132 3151", "structure_Å": "Ta1 0.00 0.00 1.85; C2 1.67 -3.68 1.43; H3 2.71 -3.99 1.36; C4 0.52 -4.55 1.21; H5 0.62 -5.65 1.31; C6 -0.62 -3.87 1.76; H7 -1.63 -4.26 1.77; C8 -0.16 -2.72 2.44; H9 -0.80 -2.07 3.06; C10 1.24 -2.62 2.28; H11 1.90 -1.88 2.74; C12 -1.54 0.49 3.20; O13 -2.46 0.77 3.85; C14 -1.83 0.07 0.65; O15 -3.08 -0.50 0.83; C16 1.15 0.32 3.59; O17 1.76 0.62 4.53; C18 0.83 1.71 1.70; O19 1.58 2.70 1.50; Ta(s) -0.68 0.05 -1.19; Ta(s) 0.16 -2.79 -0.36; N(s) 0.84 -0.83 0.02; Ta(s) 0.43 -6.06 -0.87; Ta(s) -3.41 1.08 -0.51; Ta(s) -3.21 -2.25 -0.81; Ta(s) 2.19 3.03 -0.44"}}, "notes": ["Whatever has over nine atoms other than H is in a wider cell than the rest. Each energy is taken against its own cell's clean slab."], "run_times": ["a search for a fragment's poses with the learned potential PET-MAD (187 atoms): 2,506 s on 16 vCPUs (AMD EPYC).", "a search for a step's saddles with the learned potential PET-MAD (187 atoms): 2,674 s on 16 vCPUs (AMD EPYC).", "rev-vdW-DF2 search for a saddle and its ends in our DFT code, with the learned potential PET-MAD choosing the steps, 2 runs (187 atoms): 1,994 to 8,095 s each on 16 vCPUs (AMD EPYC).", "rev-vdW-DF2 relaxation of a slab in our DFT code (168 atoms): 202 s on 16 vCPUs (Intel Xeon).", "a run of our DFT code that needed more memory, 2 runs (168 to 187 atoms): 312 to 383 s each on 16 vCPUs (AMD EPYC).", "rev-vdW-DF2 single point on a slab in our DFT code, with a search for lower electronic states, 2 runs (168 to 187 atoms): 890 to 1,838 s each on 32 vCPUs (AMD EPYC, Intel Xeon).", "r²SCAN+rVV10 single point on a slab in our DFT code, with a search for lower electronic states, 2 runs (168 to 187 atoms): 491 to 1,000 s each on 16 vCPUs (AMD EPYC, Intel Xeon).", "optB88-vdW single point on a slab in our DFT code, with a search for lower electronic states, 2 runs (168 to 187 atoms): 248 to 496 s each on 16 vCPUs (AMD EPYC, Intel Xeon).", "RPBE single point on a slab in our DFT code, with a search for lower electronic states, 2 runs (168 to 187 atoms): 362 to 431 s each on 16 vCPUs (Intel Xeon).", "rev-vdW-DF2 single point on a slab in our DFT code, with a search for lower electronic states (168 atoms): 192 s on 16 vCPUs (AMD EPYC).", "searches for saddles and their ends with a learned potential, and not DFT (187 atoms): 48 s on one shared H100.", "rev-vdW-DF2 force constants of an adsorbate by finite differences in our DFT code, 4 runs (187 atoms): 2,167 to 6,970 s each on 16 vCPUs (AMD EPYC, Intel Xeon)."]}